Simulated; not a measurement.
{"formula": "V7Os", "space_group": "I4/mmm", "property": "magnetic ground state among collinear orders", "method": {"name": "r²SCAN", "program": "dft", "known_error": "On metals of V to Ni other than oxides and halides in our tests, it told rightly whether a magnet has a net moment or is an antiferromagnet in 82 of 96, made strong magnets' net moments 14% too large on average, and gave moments to 13 of 22 that have no magnetic order. Its competing phases and elements may have used any of our builds. Put on one zero, their energies agreed within 0.13 meV per atom in nine of ten, but about one magnetic run in fifty ended in another state."}, "notes": ["The moments are spins alone, and a site's is that within a sphere whose radius is about 0.4 of its atom's shortest bond.", "A label such as V1 counts that element's sites, in the structure's order.", "The values with spin–orbit coupling rest on a further run, with no atom moved and the spins started along c. All the others leave it out.", "Plain r²SCAN's moments in the antiferromagnetic metals that we tested were about right where the measured ones are large, but 1 to 2 μB too high where those are about 2 μB or less. Plain r²SCAN also gives moments, small or large, to many metals that have no magnetic order."], "caution": "Some of these results are doubtful; see the notes after them.", "structure": {"cell": {"a": 4.219, "c": 11.898}, "sites": [["V", "2a", 0, 0, 0], ["V", "4e", 0, 0, 0.2462], ["V", "8g", 0, 0.5, 0.1251], ["Os", "2b", 0, 0, 0.5]], "relaxed_in": "r²SCAN", "starting_structure": "a calculated one from the Alexandria database"}, "values": {"magnetic_order": "antiferromagnetic", "kind_of_order_is_decided_in_this_method": false, "net_moment_μB_per_formula_unit": 0.0, "site_moments_μB": {"V1": [0.47, -0.47], "V2": [0.1, -0.1], "V3": [0.03, -0.03]}, "with_spin_orbit": {"sizes_of_spin_moments_μB": {"V": {"from": 0.03, "to": 0.42}}}, "without_it_on_the_same_k_points": {"sizes_of_spin_moments_μB": {"V": {"from": 0.03, "to": 0.45}}}, "list_of_orders": [{"order": "the ground state's order (spins opposed in all of the V1–V1 pairs at 6.67 Å)", "energy_meV_per_magnetic_atom": -4.1}, {"order": "parallel spins", "energy_meV_per_magnetic_atom": 0}, {"order": "no moments", "energy_meV_per_magnetic_atom": 0.5}]}, "ground_state": {"method": "r²SCAN", "program": "dft", "energy_above_hull_meV_per_atom": 0}, "notes_on_the_results": {"notes": ["By their coarse meshes of k-points, the list's energies can be several meV off.", "The magnetic order is undecided, since the lowest states are too close to rank with confidence. The values are for one of them. Spins are parallel out to 5.97 Å, and opposed in all of the V1–V1 pairs at 6.66 Å and in none at 8.44 Å. The spins form alternating (001) layers, 5.9 Å apart. DFT often gives a metal weak moments that the real one lacks, so this one's may not be real.", "This is the lowest state found from 14 collinear starts. The list's distances and energies, per magnetic atom, are from rougher runs with fewer k-points, on the structure relaxed from parallel spins. With the two compared states relaxed and with the full k-points, this state lies 3.3 meV per magnetic atom below the state without moments. The atoms that count as magnetic here are 1/7 of the V."]}}